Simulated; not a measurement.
{"formula": "NiSbO2", "space_group": "R-3m", "property": "relaxed structure and formation energy", "method": {"name": "r²SCAN+U (U = 2.4 eV on Ni)", "program": "dft", "known_error": "On oxides and halides with a U in our tests, it missed measured formation enthalpies by 0.03 eV per atom and volumes by 1% on average. Its competing phases and elements may have used any of our builds. Put on one zero, their energies agreed within 0.13 meV per atom in nine of ten, but about one magnetic run in fifty ended in another state."}, "notes": ["A learned potential took the relaxation's first steps, and DFT finished it. No distortion of lower symmetry was looked for, except any that an order of spins or orbitals brings, so the crystal may be unstable against one.", "The values with spin–orbit coupling rest on a further run, with no atom moved and the spins started along c. All the others leave it out.", "The hull is built from a list of measured and predicted phases of these elements, in the same method. Most of those were relaxed by a learned potential and then loosely by DFT, which in a few left the potential's cell as it was.", "The energies of the metals with a U, and of O₂, F₂ and Cl₂, each have a shift that is fitted to measured formation enthalpies.", "The states at the Fermi level are averaged over about 0.1 eV.", "The formation energy is relative to Ni's fitted energy, rhombohedral Sb and O₂'s fitted energy.", "Our list of phases has no other structure of this formula, so none was compared.", "r²SCAN+U can choose the wrong magnetic order, or give one to a crystal that really has none."], "caution": "Some of these results are doubtful; see the notes after them.", "structure": {"cell": {"a": 3.119, "c": 18.47}, "sites": [["Ni", "3a", 0, 0, 0], ["Sb", "3b", 0, 0, 0.5], ["O", "6c", 0, 0, 0.3894]], "relaxed_in": "r²SCAN+U (U = 2.4 eV on Ni)", "before_relaxation": {"source": "a calculated one from the Alexandria database", "space_group": "R-3m", "cell": {"a": 3.119, "c": 18.551}, "sites": [["Ni", "3a", 0, 0, 0], ["Sb", "3b", 0, 0, 0.5], ["O", "6c", 0, 0, 0.3895]]}}, "values": {"formation_energy_eV_per_atom": -0.983, "energy_above_hull_meV_per_atom": 285, "band_gap_eV": 0.0, "states_at_fermi_level_per_eV_per_atom": 0.2, "unenhanced_sommerfeld_coefficient_mJ_per_K2_per_mol_of_atoms": 0.47, "density_g_per_cm3": 6.8, "volume_Å3_per_atom": 12.97, "magnetic_order": "antiferromagnetic", "kind_of_order_is_decided_in_this_method": false, "net_moment_μB_per_formula_unit": 0.0, "formation_energy_with_spin_orbit_eV_per_atom": -0.976, "band_gap_with_spin_orbit_eV": 0.0, "states_at_fermi_level_with_spin_orbit_per_eV_per_atom": 0.2, "dimensions_of_bonding": 3, "is_polar": false, "nearest_neighbours_Å": {"Sb–O": 2.04, "Ni–O": 2.08}, "neighbours": {"Ni": "6 O at 2.08 Å [NiO₆ octahedron, angles 83 to 97°]", "Sb": "2 O at 2.04 Å (180° apart) and 6 Sb at 3.12 Å", "O": "1 Sb at 2.04 Å and 3 Ni at 2.08 Å"}, "shortest_distances_of_other_pairs_Å": {"Ni–Ni": 3.12, "Ni–Sb": 3.57}, "lowest_mixture_of_other_formulas": [{"formula": "NiSb2O4", "space_group": "P4_2/mbc", "share_of_atoms": 0.875, "formation_energy_eV_per_atom": -1.448, "structure_is_from": "the Materials Project"}, {"formula": "Ni", "share_of_atoms": 0.125}], "energy_above_that_mixture_meV_per_atom": 285}, "notes_on_the_results": {"notes": ["Through its 6 O, Ni shares edges with 6 Ni. That count leaves out Sb.", "The lowest calculated mixture of competing phases rests on the fitted energy of Ni, with which that metal's compounds are usually off by 0.1 eV for each of its atoms, and seldom by over 0.3. Alloys and other metal-rich compounds of Ni are left out in r²SCAN+U, and one of them might lower the mixture.", "The magnetic order is undecided, since the lowest states are too close to rank with confidence.", "Occupations of the d shells' natural orbitals, out of 1 for each spin, with U = 2.4 eV on Ni: Ni, majority 1.00 × 2, 0.99, 0.98 × 2 and minority 1.00 × 2, 0.99, 0.15 × 2.", "The electrons with a U may settle in several states, and this is the lowest that a search found in this cell.", "The crystal comes out as a metal with its U, which suits insulators: a U favours moments, and an order of charges or orbitals that would open a gap can be missed."]}, "run_times": {"relaxation_and_ground_state": ["The learned potential PET-OMat, first guess at the structure, which DFT may not use (4 atoms): 11 s on 4 vCPUs (AMD EPYC).", "r²SCAN+U single point, 10 runs: from 5 s (4 atoms, 578 k-points, light settings) to 16 s (16 atoms, 36 k-points, spin-polarised, light settings) on 4 vCPUs (Intel Xeon), summing to 1.7 min.", "r²SCAN+U single point, 9 runs (spin-polarised): from 7 s (8 atoms, 392 k-points, light settings) to 93 s (16 atoms, 1,568 k-points) on 16 vCPUs (Intel Xeon), summing to 3.9 min.", "r²SCAN+U search for the lowest filling of the orbitals, 2 runs (spin-polarised, light settings): 6 s (4 atoms, 49 k-points) and 23 s (16 atoms, 15 k-points) on 4 vCPUs (Intel Xeon).", "r²SCAN+U relaxation (4 atoms, 722 k-points, spin-polarised, 5 steps): 23 s on 4 vCPUs (Intel Xeon).", "r²SCAN+U relaxation, 4 runs (spin-polarised): from 8 s (8 atoms, 361 k-points, 5 steps) to 2.1 min (16 atoms, 1,568 k-points, 4 steps) on 16 vCPUs, summing to 2.8 min.", "r²SCAN+U single point with band energies (16 atoms, 1,568 k-points, bands at 315 k-points, spin-polarised): 3.2 min on 16 vCPUs (Intel Xeon).", "r²SCAN+U single point with density of states (16 atoms, 96 k-points, 768-point k-mesh for the density of states, spin-polarised): 46 s on 16 vCPUs (Intel Xeon).", "r²SCAN+U+SOC single point with density of states (16 atoms, 96 k-points, 768-point k-mesh for the density of states): 1.9 min on 16 vCPUs (Intel Xeon).", "Together these used 3.5 vCPU-hours."]}}